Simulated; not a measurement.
{"formula": "C8H12N2O2", "space_group": "P2_1/c", "property": "effective masses", "method": {"name": "r²SCAN+rVV10 without spin–orbit coupling or phonons, as the bare bands' conductivity masses, averaged over each edge's carriers at 300 K", "program": "The DFT code and BoltzTraP2 26.3.1"}, "notes": ["A carrier's mass is the harmonic mean over directions.", "The distance to the next band is the least at one k-point, among the states within 0.1 eV of the edge.", "A density-of-states mass gives the effective density of states at 300 K, and can lie under the conductivity mass where a band isn't parabolic.", "Values are capped at 50 mₑ. A heavier mass is only rough, and the interpolation's noise can make it far too light.", "Coordinates of k are in the reciprocal axes of the conventional cell.", "The remaining notes are on the crystal's structure and ground state.", "In a crystal of molecules, the gap in r²SCAN+rVV10 was typically 35 to 45% narrower than by G₀W₀ in our tests."], "values": {"electron_mass_mₑ": 26, "electron_masses_by_direction_mₑ": {"at 22° from [101]": 20, "along b": 24, "at 28° from [10−1]": 38}, "electron_density_of_states_mass_mₑ": 19, "effective_density_of_conduction_states_at_300_K_per_cm3": 2.1e+21, "conduction_bottom_at": "zone-boundary point k = (0.5, 0, 0)", "distance_to_the_next_conduction_band_eV": 0.0, "hole_mass_mₑ": 5.7, "hole_masses_by_direction_mₑ": {"along a": 1.9, "along b": "over 50", "normal to the ab plane": "over 50"}, "hole_density_of_states_mass_mₑ": 9.9, "effective_density_of_valence_states_at_300_K_per_cm3": 7.9e+20, "valence_top_at": "Γ", "distance_to_the_next_valence_band_eV": 0.0}, "structure": {"cell": {"a": 3.73, "b": 10.102, "c": 10.349, "beta": 97.72}, "sites": [["C", "4e", 0.0988, 0.0364, 0.2471], ["C", "4e", 0.1753, 0.2446, 0.9582], ["C", "4e", 0.3054, 0.0241, 0.3792], ["C", "4e", 0.339, 0.1217, 0.4736], ["H", "4e", 0.0343, 0.6318, 0.2676], ["H", "4e", 0.0035, 0.2333, 0.8655], ["H", "4e", 0.0216, 0.2258, 0.039], ["H", "4e", 0.0997, 0.0435, 0.7678], ["H", "4e", 0.2804, 0.0232, 0.1735], ["H", "4e", 0.3891, 0.1698, 0.9654], ["O", "4e", 0.4369, 0.6876, 0.8186], ["N", "4e", 0.4668, 0.5966, 0.9067]], "relaxed_in": "r²SCAN+rVV10", "starting_structure": "a measured one from the Crystallography Open Database"}, "ground_state": {"method": "r²SCAN+rVV10", "program": "dft", "energy_above_hull_meV_per_atom": 277, "magnetic_order": "none"}, "notes_on_the_results": {"notes": ["Holes, whose edge lies at Γ: 1.95 mₑ along a, 110 along b and 130 normal to the ab plane, with a harmonic mean of 5.66. Their density-of-states mass, with all bands and valleys, is 9.95 mₑ. At the edge's own wavevector, the next band lies 0.03 eV lower. Among the states within 0.1 eV of the edge, that vertical distance falls to zero."], "on_the_method": {"known_error": "We have no test on crystals of molecules or on bands as narrow as its electrons' and holes', whose masses depend strongly on the functional, and whose real carriers often hop as small polarons."}}, "run_times": {"this_property": ["r²SCAN+rVV10 single point with band energies, 6 runs (48 atoms, 24 k-points): from 7 s (bands at 12 k-points) to 24 s (bands at 320 k-points) on 16 vCPUs (AMD EPYC), summing to 84 s.", "BoltzTraP2, band interpolation and Boltzmann transport (48 atoms, 4 bands, 225 irreducible k-points): 5 s on 4 vCPUs (AMD EPYC).", "Together these used 23 vCPU-minutes."]}}